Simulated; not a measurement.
{"property": "formation energy and charge levels of a defect in a 2D semiconductor or insulator", "host": "monolayer WSe₂ (2H)", "formula": "WSe2", "defect": "an adatom of Ag", "symbol": "Ag_ad", "series": ["Adatoms on monolayer WSe₂, with what is put in changing", "Monolayers with Ag as an adatom, with the host changing"], "method": "Plane-wave PAW DFT in our DFT code, on a free-standing monolayer that repeats only in its plane, with no symmetry and no vibrations. r²SCAN+rVV10 made 83 rough relaxations in a cell of 48 sites at one k-point, from different sites, remade bonds, random moves and net spins, and from the lowest neutral shapes among 120 relaxations in the learned potential PET-MAD and in another. r²SCAN+rVV10 relaxed the lowest few at each charge in the main cell of 108 sites at Γ, and HSE06, which has no dispersion here, relaxed the lowest few of those, and each charge's shape at the next. r²SCAN+rVV10 also tried HSE06's lowest. rev-vdW-DF2 relaxed only r²SCAN+rVV10's lowest, or failing that HSE06's. Each of these three functionals has its own lattice, which is held. Forces were brought under 0.025 eV/Å. The charges from −2 to +2 were tried. The screened hybrid is a single point on HSE06's structure. It is r²SCAN with a share of exact exchange that follows the sheet's calculated screening, from 6% at short range to 100% at long range. Spin–orbit coupling is only in the values that name it, which are single points with any moment along the normal. Each listed charge's lowest state in the main cell was tested by our DFT code's search for lower electronic states. A charged cell is corrected to a lone defect by our own form of the dielectric-slab correction (after Komsa and others, Phys. Rev. X 4, 031044), with r²SCAN+rVV10's static polarisabilities and the far atoms' potentials.", "lab_check_and_known_error": "This kind missed its lab check for levels, sites and ionisation energies, and passed it for the type of doping. The levels were measured by tunnelling in Mo and W dichalcogenides on substrates, while these sheets are free, and are themselves uncertain by 0.1 to 0.35 eV. With spin–orbit shifts added, HSE06's one-electron levels missed 21 measured depths by 0.30 eV on average (14% of the gap, against a mark of 10%), mostly by being shallower, and ordered 87% of clearly different pairs rightly. Its charge transition levels missed 12 by 0.29 eV (15%), the screened hybrid's by 0.27 (14%), and both ordered only 55% rightly. HSE06 had the measured type of doping in 24 of 26 cases, and the site, shape or spin in 10 of 14, some of them measured on thicker crystals, and two hosts' ionisation energies missed by 3% on average. Before doubtful measurements were set aside those were 25 of 29, 10 of 15 and, for three hosts, 6%. No formation energy was checked against a measurement. In r²SCAN+rVV10, and mostly in Mo and W dichalcogenides, a cell about twice as large moved formation energies and levels by 0.02 eV on average (under 1% of the mean energy or gap), though a shallow carrier's can move by 0.2. In that functional VASP repeated 49 formation energies to 0.02 eV on average (0.7% of their mean size), and 99 levels to under 0.01 eV (0.3% of the gap). In 59 cases from across this kind, a search with three times the starts found an HSE06 state that was over 0.1 eV lower (4% of a typical gap) at 10 of 195 charges, by up to 0.85 eV, though at none in a Mo or W dichalcogenide.", "definitions": "A defect counts as named while its guests stay near their sites and no other atom leaves its own by most of a bond. Other defects of the same atoms, such as swaps, weren't searched in full. Charge transition levels are thermodynamic, between the lowest shapes and spins found at each charge, and include the weakly screened energy of charging a sheet in vacuum. Of the band gaps, only the screened hybrid's and G₀W₀'s have that energy too, so a level just beyond another method's edge (a negative depth) can be inside a free sheet's gap. The screened hybrid's depths can be a few tenths of an eV too large, as its gap is mostly wider than G₀W₀'s and lacks spin–orbit coupling. A substrate or a dielectric would narrow the gap, and make donors and acceptors shallower. A carrier spreads over the cell if its mean weight on the outer half of the atoms is over 60% of that on all. A charge that is only such a carrier isn't counted, and a method that doesn't hold a charge has no value for its levels. A defect that is positive at mid-gap acts as a donor, and one that is negative as an acceptor, while a neutral one may still be a deep trap. There two charges are given where a level lies within 0.1 eV, and a neutral defect's spread carrier counts as given up. The screening length is 2π times the in-plane polarisability. One-electron levels are Kohn–Sham eigenvalues above that method's valence band, aligned by the far atoms with no charge correction. They're among the ten bands on either side of the last filled one, less those that spread over the cell. Without spin or spin–orbit coupling each holds two electrons. HSE06's solid reservoirs have r²SCAN+rVV10's cells, which are scaled to its own minimum unless they hold layers, chains or molecules. In a limit that is rich in one of the host's elements, the monolayer sets the other's, and no further compound is considered. A method in which the monolayer is unstable against its elements has no such limits. Heights count from the bent sheet, and nearest atoms are in Å from the defect's middle, with z along the normal. Moments are Hirshfeld's. A small v is a vacancy.", "notes": ["At the charge +2, r²SCAN+rVV10 didn't hold a further hole at the defect.", "At the charge -2, r²SCAN+rVV10 didn't hold a further electron at the defect."], "host_values": {"lattice_constants_Å": {"HSE06": [3.287], "r²SCAN+rVV10": [3.299], "rev-vdW-DF2": [3.304]}, "bonds_in_HSE06_Å": {"W–Se": [2.52]}, "band_gap_eV": {"HSE06": 2.08, "screened hybrid": 2.58, "r²SCAN+rVV10": 1.7, "rev-vdW-DF2": 1.6, "r²SCAN+rVV10 with spin–orbit coupling": 1.41, "G₀W₀ from r²SCAN, on HSE06's structure": 2.35}, "valence_band_from_the_vacuum_eV": {"HSE06": -5.47, "screened hybrid": -5.77, "r²SCAN+rVV10": -5.34, "rev-vdW-DF2": -5.31, "r²SCAN+rVV10 with spin–orbit coupling": -5.09}, "static_screening_length_in_r²SCAN+rVV10_Å": 44.1, "formation_energy_eV_per_formula_unit": {"HSE06": -1.94, "r²SCAN+rVV10": -1.62, "rev-vdW-DF2": -1.48}}, "formation_energy_when_neutral_eV": {"from fcc Ag": {"HSE06": 2.12, "r²SCAN+rVV10": 2.45, "rev-vdW-DF2": 2.17}}, "energy_released_as_the_free_neutral_atom_joins_the_sheet_eV": {"HSE06": 0.26, "r²SCAN+rVV10": 0.71, "rev-vdW-DF2": 0.59}, "charge_with_the_Fermi_level_at_mid_gap": {"HSE06": "0", "screened hybrid": "0", "r²SCAN+rVV10": "0", "rev-vdW-DF2": "0"}, "charges_stable_within_the_gap": {"HSE06": [1, 0], "screened hybrid": [1, 0, -1]}, "charge_transition_levels": [{"transition": "(+1/0)", "from_the_vacuum_eV": {"HSE06": -4.7, "screened hybrid": -4.75, "r²SCAN+rVV10": -4.77, "rev-vdW-DF2": -4.98, "r²SCAN+rVV10 with spin–orbit coupling": -4.76}, "above_the_valence_band_eV": {"HSE06": 0.78, "screened hybrid": 1.02, "r²SCAN+rVV10": 0.57, "rev-vdW-DF2": 0.33, "r²SCAN+rVV10 with spin–orbit coupling": 0.33}, "below_the_conduction_band_eV": {"HSE06": 1.3, "screened hybrid": 1.56, "r²SCAN+rVV10": 1.13, "rev-vdW-DF2": 1.27, "r²SCAN+rVV10 with spin–orbit coupling": 1.09}}, {"transition": "(0/-1)", "from_the_vacuum_eV": {"HSE06": -3.31, "screened hybrid": -3.38, "r²SCAN+rVV10": -3.48, "rev-vdW-DF2": -3.75, "r²SCAN+rVV10 with spin–orbit coupling": -3.5}, "above_the_valence_band_eV": {"HSE06": 2.16, "screened hybrid": 2.39, "r²SCAN+rVV10": 1.86, "rev-vdW-DF2": 1.56, "r²SCAN+rVV10 with spin–orbit coupling": 1.59}, "below_the_conduction_band_eV": {"HSE06": -0.08, "screened hybrid": 0.19, "r²SCAN+rVV10": -0.16, "rev-vdW-DF2": 0.04, "r²SCAN+rVV10 with spin–orbit coupling": -0.18}}], "agreement_of_the_methods": "HSE06, r²SCAN+rVV10 and rev-vdW-DF2 agree on the sign of the formation energy from the elements, and span 0.33 eV, or 13% of the largest. HSE06, screened hybrid, r²SCAN+rVV10 and rev-vdW-DF2 agree on its charge at mid-gap. From the vacuum, the 4 functionals' (+1/0) levels span 0.28 eV, or 13% of HSE06's gap. From the vacuum, the 4 functionals' (0/-1) levels span 0.44 eV, or 21% of HSE06's gap.", "states": [{"charge": 1, "method": "HSE06", "net_spin_μB": 0, "structure": "One Ag lies 2.02 Å beyond the sheet's outer plane of atoms, in a hollow, with 3 Se at 2.78 Å.", "Bader_charges_e": ["Ag +0.54"], "one_electron_levels_in_the_gap_eV": {"HSE06": ["1.25: empty, 50% on Ag, 26% on Se, 24% on W"], "r²SCAN+rVV10 with spin–orbit coupling": ["0.69 (×2): empty"]}, "charge_correction_eV": 0.9, "nearest_atoms": ["Ag 0.00 0.00 3.68", "Se 1.65 0.95 1.66", "Se -1.65 0.95 1.66", "Se 0.00 -1.90 1.66", "W 0.00 1.91 0.00", "W 1.65 -0.95 0.00", "W -1.65 -0.95 0.00"], "next_states_found": [{"higher_by_eV": {"HSE06": 0.03}, "net_spin_μB": 0, "structure": "One Ag lies 1.96 Å beyond the sheet's outer plane of atoms, in line with a site of W along the normal, with 3 Se at 2.75 Å and 1 W at 3.63 Å."}]}, {"charge": 0, "method": "HSE06", "net_spin_μB": 1, "structure": "One Ag lies 2.34 Å beyond the sheet's outer plane of atoms, in a hollow, with 3 Se at 3.01 Å.", "largest_moments_μB": ["Ag 0.59", "W 0.06", "W 0.06", "W 0.06"], "Bader_charges_e": ["Ag +0.12"], "one_electron_levels_in_the_gap_eV": {"HSE06": ["1.11: up, filled, 57% on Ag, 23% on Se, 20% on W", "1.90: down, empty, 34% on W, 33% on Ag, 33% on Se"], "r²SCAN+rVV10 with spin–orbit coupling": ["0.77: filled", "1.25: empty"]}, "nearest_atoms": ["Ag 0.00 0.00 4.01", "Se 0.00 -1.89 1.68", "Se 1.64 0.96 1.68", "Se -1.65 0.96 1.68", "W 1.64 -0.94 0.02", "W -1.64 -0.94 0.02", "W 0.00 1.90 0.02", "Se 3.29 -1.89 1.67", "Se -3.29 -1.89 1.67", "Se 0.00 3.81 1.67"], "next_states_found": [{"higher_by_eV": {"HSE06": 0.04}, "net_spin_μB": 1, "structure": "One Ag lies 2.39 Å beyond the sheet's outer plane of atoms, in line with a site of W along the normal, with 3 Se at 3.05 Å."}]}, {"charge": -1, "method": "HSE06", "net_spin_μB": 0, "structure": "One Ag lies 2.33 Å beyond the sheet's outer plane of atoms, in a hollow, with 3 Se at 2.96 Å.", "Bader_charges_e": ["Ag -0.12"], "one_electron_levels_in_the_gap_eV": {"HSE06": ["1.64: filled, 41% on Ag, 30% on W, 29% on Se"], "r²SCAN+rVV10 with spin–orbit coupling": ["1.15 (×2): filled"]}, "charge_correction_eV": 0.82, "nearest_atoms": ["Ag 0.00 0.00 4.01", "Se 1.62 0.95 1.72", "Se -0.01 -1.88 1.72", "Se -1.64 0.95 1.72", "W 1.62 -0.94 0.04", "W -0.01 1.88 0.04", "W -1.64 -0.94 0.04", "Se 3.28 -1.90 1.68", "Se -0.01 3.80 1.68", "Se -3.30 -1.90 1.68"], "next_states_found": [{"higher_by_eV": {"HSE06": 0.09}, "net_spin_μB": 0, "structure": "One Ag lies 2.39 Å beyond the sheet's outer plane of atoms, in line with a site of W along the normal, with 3 Se at 3.01 Å."}]}], "lowest_neutral_shapes_of_the_search": [{"method": "r²SCAN+rVV10, roughly, in the small cell", "above_the_lowest_eV": 0.0, "net_spin_μB": 1, "structure": "One Ag lies 2.16 Å beyond the sheet's outer plane of atoms, in a hollow, with 3 Se at 2.87 (×2) and 2.89 Å."}, {"method": "r²SCAN+rVV10, roughly, in the small cell", "above_the_lowest_eV": 0.05, "net_spin_μB": 1, "structure": "One Ag lies 2.18 Å beyond the sheet's outer plane of atoms, in line with a site of W along the normal, with 3 Se at 2.89 Å."}], "run_times": ["r²SCAN+rVV10 single point in our DFT code (48 atoms): 18 s on 4 vCPUs (AMD EPYC).", "r²SCAN+rVV10 rough relaxations of the search, up to eight in turn, in our DFT code, 15 runs (49 atoms): 200 to 14,014 s each on 4 vCPUs (AMD EPYC, Intel Xeon).", "relaxations with a learned potential, and not DFT (49 atoms): 6 s on one shared H100.", "relaxations with the learned potential PET-MAD, and not DFT (49 atoms): 58 s on 16 vCPUs (Intel Xeon).", "r²SCAN+rVV10 single point in our DFT code, 5 runs (108 to 109 atoms): 36 to 127 s each on 16 vCPUs (AMD EPYC).", "r²SCAN+rVV10 relaxation in our DFT code, 10 runs (109 atoms): 60 to 4,750 s each on 16 vCPUs (AMD EPYC, Intel Xeon).", "HSE06 single point in our DFT code (108 atoms): 14 s on one H200.", "HSE06 relaxation in our DFT code, 6 runs (109 atoms): 165 to 480 s each on 16 vCPUs (AMD EPYC).", "HSE06 relaxation in our DFT code, 2 runs (109 atoms): 16 to 20 s each on one H200.", "HSE06 search for a lower electronic state in our DFT code, 2 runs (109 atoms): 41 to 49 s each on one H200.", "HSE06 search for a lower electronic state in our DFT code, 4 runs (109 atoms): 36 to 58 s each on one H100.", "r²SCAN+rVV10 search for a lower electronic state in our DFT code, 5 runs (109 atoms): 273 to 1,458 s each on 16 vCPUs (AMD EPYC, Intel Xeon).", "screened hybrid single point in our DFT code (108 atoms): 24 s on one H100.", "screened hybrid single point with a search for a lower electronic state in our DFT code, 3 runs (109 atoms): 48 to 90 s each on one H200.", "rev-vdW-DF2 single point in our DFT code (108 atoms): 27 s on 16 vCPUs (AMD EPYC).", "rev-vdW-DF2 relaxation with a search for a lower electronic state in our DFT code, 3 runs (109 atoms): 72 to 203 s each on 16 vCPUs (AMD EPYC, Intel Xeon).", "r²SCAN+rVV10 spin–orbit single point in our DFT code (108 atoms): 14 s on one H100.", "r²SCAN+rVV10 spin–orbit single point with a search for a lower electronic state in our DFT code, 3 runs (109 atoms): 21 to 34 s each on one H200."]}